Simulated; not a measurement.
{"formula": "Ga5As3S3", "space_group": "Pmm2", "property": "point defect", "of": {"defect": "As on Ga's site", "site": ["Ga", "1a", 0, 0, 0]}, "method": {"name": "r²SCAN supercell at one k-point, searched from several starting structures in PBEsol, corrected for its size, and set against HSE06's band edges", "program": "VASP 6.6.1, with our DFT code for the band edges and the permittivity, and pydefect 0.10.1 for the correction"}, "notes": ["Charges from +2 to 0 were calculated, in a supercell of 55 atoms whose images lie 9.6 Å apart. There, at one mean-value k-point, away from Γ, VASP relaxed twelve defect structures with PBEsol, and then, with r²SCAN, the best at each charge that the defect held. A relaxation stops, often at its first step in the second functional, once it is predicted to gain under 4 meV more in the first or 8 meV in the second, and that gain is counted. One that runs out of steps may have up to 50 meV left. The size correction (after Kumagai and Oba) uses a static permittivity of 10.2 to 12.7 by axis. Of three sites it is on the one that is lowest at a charge of +2, by 0.30 and 0.91 eV in PBEsol. Its other charges were started only there, and on another site its levels may differ.", "Only the nearest neighbours are listed, so longer bonds may be left out.", "The remaining notes are on the crystal's structure and ground state.", "The gap in r²SCAN is typically 20 to 30% too narrow, by our tests."], "caution": "Some of these results are doubtful; see the notes after them.", "structure": {"cell": {"a": 3.884, "b": 11.606, "c": 5.577}, "sites": [["Ga", "1a", 0, 0, 0], ["Ga", "2g", 0, 0.3454, 0.0274], ["Ga", "2h", 0.5, 0.1748, 0.5042], ["As", "1c", 0.5, 0, 0.2597], ["As", "2g", 0, 0.1767, 0.7627], ["S", "1b", 0, 0.5, 0.7964], ["S", "2h", 0.5, 0.3401, 0.2738]], "relaxed_in": "r²SCAN", "starting_structure": "a calculated one, made by putting other elements into a structure from the Materials Project or the Crystallography Open Database and relaxing it with the learned potential PET-OMat"}, "values": {"host_band_gap_eV": 1.71, "stable_charges": [2, 1, 0], "further_charges_may_be_stable": true, "transition_levels": [{"charges": "+2/+1", "above_valence_band_eV": 0.38, "below_conduction_band_eV": 1.33}, {"charges": "+1/0", "above_valence_band_eV": 0.87, "below_conduction_band_eV": 0.84}], "formation_energy_with_fermi_level_at_valence_band_top_eV": {"+2": 0.51, "+1": 0.9, "0": 1.76}, "formation_energy_with_fermi_level_in_mid_gap_eV": 1.75, "growth_for_these_energies": {"favours_the_defect": "most", "chemical_potentials_from_elements_at_0_K_eV": {"As": 0.0, "Ga": -0.91}, "in_equilibrium_with": ["the phases into which the crystal would decompose, in its place", "elemental As", "solid GaAs from the Materials Project"]}, "opposite_growth": {"chemical_potentials_from_elements_at_0_K_eV": {"As": -0.31, "Ga": -0.6}, "in_equilibrium_with": ["the phases into which the crystal would decompose, in its place", "solid GaAs from the Materials Project", "solid Ga₂S₃ from the Materials Project", "solid GaS from the Materials Project"], "adds_to_formation_energy_eV": 0.61}, "unpaired_electrons": {"+2": 0, "+1": 1, "0": 0}, "capture_of_a_carrier": {"charge_before": 0, "captures": "hole", "zero_phonon_line_eV": 0.87, "relaxation_energy_eV": 0.18, "mean_phonon_energy_meV": 26, "huang_rhys_factor": 6.9, "classical_barrier_to_nonradiative_capture_eV": 0.64, "emission_peak_if_radiative_eV": 0.69, "emission_width_at_300_K_eV": 0.24}}, "ground_state": {"method": "r²SCAN", "program": "our DFT code", "energy_above_hull_meV_per_atom": 20, "magnetic_order": "none"}, "notes_on_the_results": {"notes": ["Aligned by the mean electrostatic potential, HSE06's valence-band top lies 0.19 eV below r²SCAN's, and its conduction-band bottom 0.23 eV above r²SCAN's, whose gap is 1.29 eV with the supercell's settings. Unless it is said below, a deep level stays put while those edges move, so its depth changes by that edge's shift.", "At a charge of +2, it has 4 As at 2.44 to 2.48 Å, where Ga had 4 As at 2.43 Å. At a charge of +1, with one unpaired electron and 78% of the atoms' spin on five As, it has 4 As at 2.49 to 2.54 Å, where Ga had 4 As at 2.43 Å. At a charge of 0, it has 4 As at 2.55 to 2.61 Å, where Ga had 4 As at 2.43 Å.", "These energies put the crystal 20 meV per atom above its competing phases of other formulas, which is within the functional's error, so it is taken as level with them, which narrows the chemical potentials' range or fixes them.", "At a charge of 0 the defect can capture a hole from the valence-band top, which frees 0.87 eV. The atoms then move, by 2.0 amu^½ Å in mass-weighted distance, and give 0.18 eV to phonons, so the emission peaks at 0.69 eV. Of that relaxation, 0.06 eV is the correction for the cell's size, mostly for the ions' polarisation beyond it. The motion and its forces are only those within the cell. By the forces that set off that motion, the phonons' mean energy is 26 meV, and so the Huang–Rhys factor is 6.9. That makes the band 0.16 eV wide at half its height in the cold, and 0.24 eV at 300 K. The two states' parabolas cross 0.64 eV up, which is the classical barrier to capture without light. Any error in HSE06's gap passes into these energies. Stiff modes rule the phonons' mean energy, so the Huang–Rhys factor is a lower bound. In our tests in GaN, this method's emission peaks were 0.15 to 0.9 eV too low.", "No run was made at a negative charge, since the search stops where PBEsol shows no level of the defect's own for more electrons, so such a state isn't ruled out."], "on_the_method": {"known_error": "This sort of defect wasn't checked systematically, but donors' levels deeper than 0.1 eV were 0.4 eV from measured ones on average, and anion vacancies' 0.6 eV; formation energies were 0.5 eV off for Schottky and Frenkel pairs, nearly all in halides, and a like calculation of neutral oxygen vacancies was 0.8 eV off."}}, "run_times": {"this_property": ["Our DFT code, r²SCAN single point (11 atoms, 32 k-points): 12 s on 4 vCPUs (Intel Xeon).", "Our DFT code, HSE06 single point with band energies (11 atoms, 64 k-points, bands at 4 k-points): 1.8 min on 16 vCPUs (AMD EPYC).", "Our DFT code, r²SCAN single point with band energies (11 atoms, 72 k-points, bands at 4 k-points): 20 s on 4 vCPUs (Intel Xeon).", "Our DFT code, r²SCAN DFPT Γ-point phonons, permittivity and Born charges with their ground state (11 atoms, 100 k-points, further k-points of its own for the field's response): 2.2 min on 16 vCPUs (Intel Xeon).", "pydefect, finite-size charge corrections, 11 runs: 1 to 3 s each on 4 vCPUs (AMD EPYC), summing to 25 s.", "Its runs, timed or not, include those on the perfect crystal, and any on an element, but not those behind its hull of competing phases."]}}